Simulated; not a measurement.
{"formula": "WNi4Pd3", "space_group": "I4/mmm", "property": "relaxed structure and formation energy", "method": {"name": "r²SCAN", "program": "dft", "known_error": "On alloys and other crystals with few anions or none in our tests, it missed measured formation enthalpies by 0.05 eV per atom and volumes by 1.5% on average. Its competing phases and elements may have used any of our builds. Put on one zero, their energies agreed within 0.13 meV per atom in nine of ten, but about one magnetic run in fifty ended in another state."}, "notes": ["A learned potential took the relaxation's first steps, and DFT finished it. No distortion of lower symmetry was looked for, except any that an order of spins or orbitals brings, so the crystal may be unstable against one.", "The values with spin–orbit coupling rest on a further run, with no atom moved. All the others leave it out.", "The hull is built from a list of measured and predicted phases of these elements, in the same method. Most of those were relaxed by a learned potential and then loosely by DFT, which in a few left the potential's cell as it was.", "In our tests the cohesive energies of 22 transition metals missed by 0.4 eV per atom on average, and a compound carries its elements' errors in proportion.", "The states at the Fermi level are averaged over about 0.1 eV.", "A label such as Pd1 counts that element's sites, in the structure's order.", "The formation energy is relative to bcc W, ferromagnetic fcc Ni and fcc Pd (ferromagnetic in r²SCAN, unlike the real metal; the moments lower that metal by about 10 meV per Pd atom).", "Our list of phases has no other structure of this formula, so none was compared."], "values": {"formation_energy_eV_per_atom": 0.032, "energy_above_hull_meV_per_atom": 102, "cohesive_energy_eV_per_atom": 4.83, "band_gap_eV": 0.0, "states_at_fermi_level_per_eV_per_atom": 0.67, "unenhanced_sommerfeld_coefficient_mJ_per_K2_per_mol_of_atoms": 1.58, "density_g_per_cm3": 12.02, "volume_Å3_per_atom": 12.74, "magnetic_order": "none", "formation_energy_with_spin_orbit_eV_per_atom": 0.034, "band_gap_with_spin_orbit_eV": 0.0, "states_at_fermi_level_with_spin_orbit_per_eV_per_atom": 0.67, "dimensions_of_bonding": 3, "is_polar": false, "nearest_neighbours_Å": {"Ni–Pd": 2.55, "W–Ni": 2.55}, "neighbours": {"W": "8 Ni at 2.55 Å and 4 Pd at 2.69 Å [cuboctahedron]", "Ni": "2 W at 2.55 Å, 6 Pd (2 at 2.55, 2 at 2.62 and 2 at 2.66 Å) and 4 Ni at 2.69 Å [cuboctahedron]", "Pd1": "8 Ni at 2.55 Å and 4 W at 2.69 Å [cuboctahedron]", "Pd2": "8 Ni (4 at 2.62 and 4 at 2.66 Å) and 4 Pd at 2.70 Å [cuboctahedron]"}, "shortest_distances_of_other_pairs_Å": {"W–W": 3.81}, "lowest_mixture_of_other_formulas": [{"formula": "WPd8", "space_group": "I4/mmm", "share_of_atoms": 0.422, "formation_energy_eV_per_atom": -0.107, "structure_is_from": "Alexandria"}, {"formula": "WNi4", "space_group": "I4/m", "share_of_atoms": 0.391, "formation_energy_eV_per_atom": -0.061, "structure_is_from": "the Materials Project"}, {"formula": "Ni", "share_of_atoms": 0.188}], "energy_above_that_mixture_meV_per_atom": 102}, "structure": {"cell": {"a": 3.811, "c": 14.037}, "sites": [["W", "2a", 0, 0, 0], ["Ni", "8g", 0, 0.5, 0.1203], ["Pd", "2b", 0, 0, 0.5], ["Pd", "4e", 0, 0, 0.2521]], "relaxed_in": "r²SCAN", "before_relaxation": {"source": "a calculated one from the Alexandria database", "space_group": "I4/mmm", "cell": {"a": 3.849, "c": 14.257}, "sites": [["W", "2a", 0, 0, 0], ["Ni", "8g", 0, 0.5, 0.1203], ["Pd", "2b", 0, 0, 0.5], ["Pd", "4e", 0, 0, 0.2521]]}}, "notes_on_the_results": {"notes": ["No lower state came from starting with parallel or opposed spins."]}, "run_times": {"relaxation_and_ground_state": ["The learned potential PET-OMat, first guess at the structure, which DFT may not use (8 atoms): 13 s on 4 vCPUs (Intel Xeon).", "r²SCAN single point, 17 runs: from 11 s (8 atoms, 400 k-points, light settings) to 46 s (8 atoms, 400 k-points, spin-polarised, light settings) on 4 vCPUs (Intel Xeon), summing to 6.7 min.", "r²SCAN single point (16 atoms, 200 k-points, spin-polarised, light settings): 28 s on 16 vCPUs (Intel Xeon).", "r²SCAN relaxation (8 atoms, 400 k-points, 6 steps): 22 s on 4 vCPUs (Intel Xeon).", "r²SCAN single point with band energies (8 atoms, 400 k-points, bands at 184 k-points): 25 s on 4 vCPUs (Intel Xeon).", "r²SCAN single point with density of states (8 atoms, 243 k-points, 1,944-point k-mesh for the density of states): 20 s on 4 vCPUs (Intel Xeon).", "r²SCAN+SOC single point with density of states (8 atoms, 243 k-points, 1,944-point k-mesh for the density of states): 31 s on 16 vCPUs (Intel Xeon).", "Together these used 48 vCPU-minutes."]}}